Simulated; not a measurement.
{"material": "amorphous SiO₂/largely crystalline HfO₂ with an oxide layer of Ca", "family": "dipole layers between amorphous silica and largely crystalline hafnia", "design": {"dopant": "Ca", "codopant": null, "share": 50}, "added_cations_1e14_per_cm2": {"Ca": 7.26}, "method": "Learned potentials made this structure. NEP89 quenched the two films, and PET-MAD relaxed them, and then, with every mass set to 25 u, melted the middle of the stack at 5000 K, held it at 3200 K for 4.5 ps, cooled it to 1400 K in 9 ps and then to 100 K, and relaxed it. r²SCAN at 500 eV (PAW, Γ point, dipole correction) then relaxed it for up to 12 steps, towards 0.12 eV/Å. Atoms tagged 0 stayed where the potentials put them, and those tagged 2 moved as one body. The undoped stacks' and crystalline oxides' values were calculated beforehand in the DFT code, with the same PAW files. A threshold shift is the vacuum step of a blank, which is the same stack with a layer of HfO₂, less this stack's.", "check_against_measurements": "This method missed its check: for six elements, differences between mean shifts were 0.32 V off, where 0.25 was allowed and predicting no change gives 0.44. That supports a large change's direction, and not its size. The other quantities are unchecked. No measured shift was compared for Ca.", "limits": "There is no silicon channel, gate metal or fixed charge, and the layer was put at the interface by hand. The potentials have no explicit long-range electrostatics. PET-MAD's energies favour large dipoles more than r²SCAN's do, so it probably exaggerates differences between layers. The slab's free faces can set its gap. The melt's height is fixed by an assumed volume for each oxide, which the added thickness mostly repeats.", "note": "This is one small glass. Its step scatters from glass to glass by 0.6 to 1.2 V, depending on the layer, so only the mean of many is a prediction. A state's shares are as the DFT code divides it among the atoms, and another division would give other shares.", "zero_of_the_shifts": "The blank only adds HfO₂ to HfO₂, which should shift nothing, yet its vacuum step lies 0.26 ± 0.05 V from that of the stack with no layer, for an unknown cause. So the zero of these shifts is unsure by about that much, and those from the blank were mostly more negative than the measured ones.", "threshold_shift_of_all_cells_V": {"mean": -0.842, "standard_error": 0.079, "cells": 128, "mean_from_the_stack_with_no_layer": -0.578}, "r2SCAN": {"vacuum_step_hafnia_less_silica_eV": -1.012, "slab_gap_eV": 4.15, "highest_filled_state_shares": {"Si": 0.01, "O": 0.94, "Hf": 0.03, "Ca": 0.02}, "lowest_empty_state_shares": {"Si": 0.0, "O": 0.39, "Hf": 0.61, "Ca": 0.0}, "threshold_shift_V": -0.36, "largest_force_left_eV_per_angstrom": 0.072, "dopants": {"Ca": {"effective_coordination_number": 4.72, "oxygen_bond_angstrom": 2.348, "share_of_its_oxygens_on_Si": 0.52, "share_of_its_oxygens_on_Hf": 0.64}}, "Si_O_Si_bridges": 42, "oxygens_on_one_Si": 12, "O_O_bonds": 0}, "structure_from_the_learned_potentials": {"cell_angstrom": [10.5, 10.5, 29.0], "elements": "Si Si Si O Si O Si O O O O Si Si Si Si O O Si O Si Si O O Si O Si O O Si O O Si O Si O Si Si O Si Si Si O O O O O O O O Si O O O O Si O O O O O O O O O O O O O O O O O O Hf Hf O O O O O O O O O Hf O O O O O O O O Hf O O O Hf O Hf O O Hf O Hf Hf Hf O O O Hf O O Hf Hf O O Hf O O Hf Hf O O O Hf Hf O O Hf Hf O Hf O O O O Hf Hf O O Hf O O Ca O Ca Ca Ca O Ca O Ca Ca Ca O O O O O", "tags": "1011110001110111010111011010011010000100011100000101010010010000010101112111121121112221222121112212112211222222221122221121211112112121121212211111111111111111", "positions_angstrom": [[3.287, 6.882, 11.493], [4.583, 10.281, 6.343], [5.86, 5.629, 11.31], [0.765, 1.928, 10.804], [10.03, 9.033, 12.141], [8.379, 4.057, 10.3], [7.96, 3.932, 8.729], [3.571, 0.845, 5.585], [2.392, 4.998, 7.847], [1.477, 3.22, 18.756], [5.942, 6.586, 9.997], [8.309, 7.636, 17.423], [2.43, 1.911, 6.102], [2.261, 1.564, 11.256], [4.807, 2.668, 10.782], [2.999, 0.694, 10.083], [4.439, 0.126, 7.946], [0.92, 5.418, 13.19], [9.932, 1.533, 7.602], [8.734, 5.311, 11.284], [9.77, 1.452, 11.258], [4.634, 6.131, 12.21], [4.771, 2.489, 9.124], [1.744, 10.012, 13.692], [5.64, 4.035, 11.055], [3.667, 1.329, 8.748], [3.147, 6.358, 9.945], [2.744, 3.464, 5.674], [8.448, 7.494, 6.9], [7.37, 6.36, 17.694], [2.233, 0.763, 12.663], [3.612, 7.319, 6.63], [2.056, 6.179, 12.324], [7.721, 10.218, 6.162], [0.664, 5.128, 5.981], [2.115, 6.365, 8.679], [6.062, 6.389, 8.369], [9.126, 2.56, 12.18], [2.249, 4.91, 6.222], [8.604, 1.15, 8.455], [9.87, 1.815, 5.998], [3.261, 2.856, 11.351], [10.309, 8.696, 10.546], [8.787, 6.586, 10.332], [9.361, 3.34, 5.66], [0.924, 1.578, 5.533], [7.606, 2.42, 8.27], [9.434, 7.773, 8.178], [8.337, 8.736, 5.86], [9.96, 7.427, 9.628], [4.711, 6.505, 7.508], [5.54, 1.526, 11.649], [7.852, 10.403, 7.774], [9.871, 0.174, 12.252], [9.651, 4.77, 6.404], [9.295, 4.494, 7.976], [0.684, 6.417, 9.389], [6.132, 10.405, 5.816], [3.072, 6.178, 5.574], [8.438, 8.128, 15.897], [4.128, 8.732, 6.044], [7.008, 7.414, 7.594], [8.808, 6.131, 6.07], [6.715, 4.896, 8.358], [2.352, 7.602, 7.64], [0.968, 8.839, 12.89], [8.712, 0.802, 5.418], [3.583, 8.416, 11.617], [2.51, 1.845, 7.729], [8.922, 0.935, 9.993], [7.315, 5.522, 12.161], [9.977, 5.295, 12.316], [8.599, 1.731, 23.508], [5.71, 5.212, 17.618], [5.742, 1.922, 18.413], [6.697, 1.581, 16.776], [4.412, 3.496, 17.936], [8.569, 3.482, 21.554], [1.773, 0.43, 18.257], [2.017, 5.705, 19.29], [0.915, 8.717, 23.582], [4.503, 8.757, 19.92], [6.94, 3.777, 18.522], [4.657, 0.23, 17.89], [4.724, 5.219, 22.038], [8.603, 8.724, 23.518], [8.566, 10.47, 21.562], [1.95, 8.308, 19.198], [5.844, 3.473, 21.742], [3.354, 1.724, 23.52], [8.572, 6.981, 21.552], [4.144, 1.738, 19.905], [0.599, 6.976, 21.753], [3.151, 3.789, 19.463], [3.168, 9.438, 14.187], [9.783, 5.163, 19.889], [3.355, 8.714, 23.508], [7.313, 6.972, 23.134], [9.598, 0.28, 17.565], [9.979, 5.228, 22.039], [7.325, 1.412, 19.538], [9.944, 7.146, 17.727], [7.308, 3.477, 23.134], [3.32, 6.953, 21.56], [0.379, 6.991, 19.501], [3.308, 10.322, 19.341], [9.979, 8.722, 22.051], [3.314, 10.476, 21.563], [3.315, 3.464, 21.554], [3.353, 5.21, 23.514], [9.98, 1.725, 22.046], [0.912, 1.725, 23.576], [0.91, 5.225, 23.572], [7.311, 10.474, 23.142], [4.158, 10.359, 15.873], [9.002, 4.522, 15.178], [0.592, 3.475, 21.756], [2.064, 10.471, 23.152], [6.164, 8.72, 23.566], [0.593, 10.472, 21.768], [8.667, 3.448, 19.475], [7.785, 3.291, 16.128], [6.158, 5.224, 23.564], [2.735, 4.988, 15.93], [8.6, 5.232, 23.505], [3.586, 7.066, 19.284], [2.606, 3.285, 15.109], [8.075, 1.948, 14.676], [6.169, 4.462, 15.866], [2.063, 6.967, 23.145], [8.686, 10.371, 19.336], [4.382, 6.687, 17.499], [4.723, 1.724, 22.044], [9.936, 8.783, 19.972], [6.161, 1.73, 23.567], [9.874, 1.753, 19.825], [5.7, 9.806, 14.844], [4.731, 8.718, 22.042], [0.443, 1.847, 17.845], [5.838, 10.474, 21.758], [2.985, 8.917, 16.67], [2.063, 3.471, 23.143], [5.845, 6.969, 21.743], [4.61, 5.308, 19.859], [0.81, 9.266, 16.902], [9.35, 3.255, 17.577], [0.269, 5.004, 16.478], [7.074, 2.769, 12.816], [3.258, 7.114, 15.405], [3.792, 1.719, 15.24], [8.734, 6.637, 14.248], [8.823, 8.272, 12.788], [4.778, 9.926, 12.604], [7.7, 10.326, 15.706], [10.224, 2.109, 14.121], [7.788, 8.918, 18.302], [1.412, 3.873, 13.536], [0.834, 0.093, 14.885], [0.988, 2.691, 16.043], [0.603, 6.265, 14.525]]}, "structure_after_r2SCAN": {"cell_angstrom": [10.5, 10.5, 29.0], "elements": "Si Si Si O Si O Si O O O O Si Si Si Si O O Si O Si Si O O Si O Si O O Si O O Si O Si O Si Si O Si Si Si O O O O O O O O Si O O O O Si O O O O O O O O O O O O O O O O O O Hf Hf O O O O O O O O O Hf O O O O O O O O Hf O O O Hf O Hf O O Hf O Hf Hf Hf O O O Hf O O Hf Hf O O Hf O O Hf Hf O O O Hf Hf O O Hf Hf O Hf O O O O Hf Hf O O Hf O O Ca O Ca Ca Ca O Ca O Ca Ca Ca O O O O O", "tags": "1011110001110111010111011010011010000100011100000101010010010000010101112111121121112221222121112212112211222222221122221121211112112121121212211111111111111111", "positions_angstrom": [[3.215, 6.932, 11.55], [4.583, 10.281, 6.343], [5.792, 5.673, 11.296], [0.668, 1.977, 10.788], [9.964, 9.028, 12.113], [8.339, 4.063, 10.316], [7.96, 3.932, 8.729], [3.571, 0.845, 5.585], [2.392, 4.998, 7.847], [1.001, 3.648, 18.928], [5.904, 6.616, 9.982], [7.954, 7.99, 17.389], [2.43, 1.911, 6.102], [2.174, 1.623, 11.207], [4.71, 2.729, 10.772], [2.94, 0.727, 10.067], [4.439, 0.126, 7.946], [0.791, 5.541, 13.256], [9.932, 1.533, 7.602], [8.673, 5.34, 11.29], [9.698, 1.463, 11.28], [4.57, 6.158, 12.199], [4.771, 2.489, 9.124], [1.527, 10.193, 13.704], [5.561, 4.086, 11.024], [3.667, 1.329, 8.748], [3.09, 6.429, 9.988], [2.744, 3.464, 5.674], [8.448, 7.494, 6.9], [7.031, 6.695, 17.639], [2.164, 0.798, 12.601], [3.612, 7.319, 6.63], [1.977, 6.252, 12.404], [7.721, 10.218, 6.162], [0.664, 5.128, 5.981], [2.115, 6.365, 8.679], [6.062, 6.389, 8.369], [9.032, 2.545, 12.222], [2.249, 4.91, 6.222], [8.604, 1.15, 8.455], [9.87, 1.815, 5.998], [3.144, 2.937, 11.263], [10.358, 8.639, 10.555], [8.754, 6.58, 10.3], [9.361, 3.34, 5.66], [0.924, 1.578, 5.533], [7.606, 2.42, 8.27], [9.434, 7.773, 8.178], [8.337, 8.736, 5.86], [9.958, 7.396, 9.621], [4.711, 6.505, 7.508], [5.391, 1.61, 11.706], [7.852, 10.403, 7.774], [9.795, 0.154, 12.204], [9.651, 4.77, 6.404], [9.295, 4.494, 7.976], [0.66, 6.37, 9.347], [6.132, 10.405, 5.816], [3.072, 6.178, 5.574], [8.163, 8.447, 15.855], [4.128, 8.732, 6.044], [7.008, 7.414, 7.594], [8.808, 6.131, 6.07], [6.715, 4.896, 8.358], [2.352, 7.602, 7.64], [0.833, 8.91, 12.998], [8.712, 0.802, 5.418], [3.495, 8.461, 11.751], [2.51, 1.845, 7.729], [8.867, 0.948, 10.0], [7.242, 5.543, 12.142], [9.906, 5.326, 12.329], [8.063, 2.148, 23.573], [5.344, 5.556, 17.586], [5.298, 2.28, 18.454], [6.335, 1.974, 16.855], [3.978, 3.862, 17.934], [8.033, 3.899, 21.618], [1.358, 0.82, 18.284], [1.545, 6.169, 19.13], [0.378, 9.134, 23.646], [4.05, 9.142, 19.977], [6.438, 4.196, 18.708], [4.223, 0.574, 17.998], [4.187, 5.636, 22.103], [8.066, 9.141, 23.582], [8.03, 10.888, 21.626], [1.508, 8.785, 19.379], [5.307, 3.89, 21.806], [2.817, 2.141, 23.585], [8.036, 7.399, 21.617], [3.668, 2.17, 19.957], [0.063, 7.393, 21.817], [2.748, 4.156, 19.502], [2.906, 9.607, 14.316], [9.308, 5.6, 19.951], [2.819, 9.132, 23.573], [6.777, 7.39, 23.199], [9.168, 0.686, 17.628], [9.443, 5.645, 22.104], [6.819, 1.725, 19.592], [9.572, 7.562, 17.776], [6.772, 3.894, 23.199], [2.784, 7.37, 21.625], [-0.039, 7.427, 19.576], [2.835, 10.692, 19.443], [9.443, 9.14, 22.116], [2.778, 10.893, 21.628], [2.778, 3.881, 21.619], [2.817, 5.628, 23.579], [9.444, 2.142, 22.111], [0.376, 2.143, 23.641], [0.374, 5.642, 23.637], [6.774, 10.892, 23.207], [3.8, 10.549, 16.013], [8.798, 4.726, 15.19], [0.055, 3.892, 21.82], [1.528, 10.888, 23.216], [5.628, 9.138, 23.63], [0.056, 10.89, 21.833], [8.206, 3.909, 19.548], [7.469, 3.591, 16.12], [5.622, 5.641, 23.628], [2.438, 5.265, 16.054], [8.064, 5.649, 23.57], [3.145, 7.476, 19.241], [2.328, 3.511, 15.348], [7.791, 2.196, 14.729], [5.874, 4.781, 15.867], [1.526, 7.384, 23.21], [8.196, 10.74, 19.374], [4.059, 7.054, 17.523], [4.186, 2.142, 22.109], [9.424, 9.192, 20.03], [5.624, 2.147, 23.632], [9.368, 2.151, 19.901], [5.383, 10.054, 15.02], [4.195, 9.136, 22.106], [0.003, 2.231, 18.031], [5.302, 10.891, 21.822], [2.53, 9.153, 16.82], [1.527, 3.888, 23.208], [5.309, 7.386, 21.808], [4.069, 5.727, 19.932], [0.382, 9.677, 16.93], [8.906, 3.643, 17.665], [-0.003, 5.31, 16.636], [6.962, 2.859, 12.748], [2.739, 7.391, 15.414], [3.454, 1.9, 15.391], [8.528, 6.83, 14.286], [8.732, 8.241, 12.666], [4.531, 10.089, 12.742], [7.343, 10.651, 15.877], [9.978, 2.409, 14.252], [7.38, 9.298, 18.207], [1.27, 4.013, 13.682], [0.605, 0.392, 14.822], [0.648, 2.993, 16.228], [0.417, 6.442, 14.545]]}, "run_times": ["melt and quench of 2 cells with the learned potential PET-MAD, 64 runs (160 atoms): 2,224 to 5,007 s each on 4 vCPUs (AMD EPYC, Intel Xeon).", "r²SCAN relaxation, 128 runs (160 atoms): 94 to 841 s each on 16 vCPUs (AMD EPYC, Intel Xeon).", "HSE06 single point, 4 runs (160 atoms): 440 to 697 s each on 16 vCPUs (AMD EPYC, Intel Xeon)."]}